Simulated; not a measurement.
{"formula": "Y4Mg3Ir2", "space_group": "P2/m", "property": "Bader charges", "method": {"name": "r²SCAN, with Bader's analysis of the density", "program": "our DFT code", "known_error": "In our tests on over 100 crystals, our DFT code's and VASP's mean charges of an element differed by 0.01 e in the median, and by about 0.3 e at most, in perchlorates, where our DFT code's match a calculation with all the electrons."}, "notes": ["Sites are numbered by element in the order of the structure's list, and are given only where an element's atoms differ by 0.05 e or more.", "A Bader charge is not an oxidation state: in a salt it's usually smaller, and in an alloy it also counts how the atoms share the space.", "Our own script averages the atoms' charges, and gives any maximum of the density on a bond between two like atoms of a non-metal or metalloid to those atoms.", "Electrons between the atoms, as in an electride, count as an atom's unless the density has a maximum there.", "The values leave out spin–orbit coupling."], "values": {"mean_charges_e": {"Y": 1.34, "Mg": 0.12, "Ir": -2.86}, "charges_of_unlike_sites_e": {"Y1": 1.13, "Y2": 1.54, "Mg1": 0.46, "Mg2": -0.04}, "mean_basin_volumes_Å3": {"Y": 20.0, "Mg": 23.8, "Ir": 36.8}}, "structure": {"cell": {"a": 7.544, "b": 3.788, "c": 8.228, "beta": 106.68}, "sites": [["Y", "2m", 0.0778, 0, 0.7203], ["Y", "2m", 0.398, 0, 0.1694], ["Mg", "1b", 0, 0.5, 0], ["Mg", "2n", 0.3008, 0.5, 0.5159], ["Ir", "2n", 0.326, 0.5, 0.8774]], "relaxed_in": "r²SCAN", "starting_structure": "a calculated one, made by putting other elements into a structure from the Materials Project or the Crystallography Open Database and relaxing it with the learned potential PET-OMat"}, "ground_state": {"method": "r²SCAN", "program": "our DFT code", "energy_above_hull_meV_per_atom": 42, "magnetic_order": "none"}, "run_times": {"this_property": ["Our DFT code, r²SCAN single point with Bader charges (9 atoms, 384 k-points): 13 s on 16 vCPUs (AMD EPYC)."]}}